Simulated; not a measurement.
{"formula": "Mn2Mo3O8", "space_group": "P6_3mc", "property": "relaxed structure and ground state", "method": {"name": "LDA", "program": "dft", "in_general": "The crystal is relaxed with density functional theory in a plane-wave PAW code, using LDA, the local density approximation, with spin. DFT starts from a learned potential's guess (PET-MAD or PET-OMat) where that lies near the starting structure, and from the starting structure too where the guess goes far. A few collinear magnetic orders are tried wherever a moment survives, and the relaxation keeps the starting symmetry unless such an order lowers it. All this is at 0 K, for perfectly ordered crystals, without zero-point energy, spin–orbit coupling, a Hubbard U or long-range dispersion forces.", "caveats": ["Its PAW files were made for PBE, and in tests two programs' LDA formation energies typically differed by 0.01 eV per atom, and by 0.02 in oxides."]}, "values": {"volume_Å3_per_atom": 10.73, "density_g_per_cm3": 6.26, "formation_energy_eV_per_atom": -2.024, "band_gap_eV": 0.16, "least_direct_gap_eV": 0.44, "magnetic_order": "ferrimagnetic", "net_spin_moment_μB_per_formula_unit": 0.0, "largest_atomic_spin_moment_μB": 3.63}, "structure": {"cell": {"a": 5.717, "c": 9.857}, "sites": [["Mn", "2b", "1/3", "2/3", 0], ["Mn", "2b", "1/3", "2/3", 0.4305], ["Mo", "6c", 0.1462, 0.8538, 0.6991], ["O", "2a", 0, 0, 0.0578], ["O", "2b", "1/3", "2/3", 0.8018], ["O", "6c", 0.1651, 0.8349, 0.3197], ["O", "6c", 0.4886, 0.5114, 0.5837]], "relaxed_in": "LDA", "starting_structure": "a measured one from the Crystallography Open Database", "before_relaxation": {"space_group": "P6_3mc", "cell": {"a": 5.8, "c": 10.242}, "sites": [["Mn", "2b", "1/3", "2/3", 0], ["Mn", "2b", "1/3", "2/3", 0.4382], ["Mo", "6c", 0.1459, 0.8541, 0.702], ["O", "2a", 0, 0, 0.0642], ["O", "2b", "1/3", "2/3", 0.8036], ["O", "6c", 0.1646, 0.8354, 0.3166], ["O", "6c", 0.4874, 0.5126, 0.5918]]}}, "measured": ["Measured at an unlisted temperature: a = 5.800 Å and c = 10.242 Å (Abe et al., Journal of Solid State Chemistry, 2009; COD 1563739). The relaxed volume is 6.5% smaller. In the measured cell, the relaxed fractional coordinates put every atom within 0.07 Å of its measured place."], "notes_on_the_results": {"notes": ["Relaxed Mn₂Mo₃O₈: space group P6_3mc, 26 atoms in the primitive cell, 10.73 Å³ per atom, 6.26 g/cm³", "Neighbours: Mn1 has 4 O at 1.95 Å [MnO₄ tetrahedron, angles 103 to 115°]. Mn2 has 6 O (3 at 1.99 and 3 at 2.16 Å) [MnO₆ octahedron, angles 76 to 95°]. Mo has 6 O at 1.95 to 2.11 Å and 2 Mo at 2.51 Å [MoO₆ octahedron, angles 79 to 101°]. O1 has 3 Mo at 2.01 Å. O2 has 1 Mn at 1.95 Å and 3 Mo at 2.11 Å. O3 has 2 Mo at 1.95 Å and 1 Mn at 1.99 Å. O4 has 2 Mn at 1.95 and 2.16 Å and 2 Mo at 2.06 Å. The shortest Mn–Mo distance is 3.23 Å and Mn–Mn 3.37 Å.", "DFT ends in this structure from the starting structure. From a learned potential's guess it ends with 20 of the 26 atoms over 0.15 Å from their places here, by up to 0.49 Å for O, in a cell that is strained by up to 4%. That is 1115 meV higher for all 26 atoms together, though on another k-mesh.", "Formation energy: −2.024 eV per atom, from α-Mn (space group I-43m), bcc Mo (space group Im-3m) and O₂ molecules.", "Magnetism: ferrimagnetic, with no net moment. Its opposed Mn moments are equal, as in an antiferromagnet, and it counts as ferrimagnetic only because no symmetry relates their sites. Spins are opposed in all of the Mn1–Mn2 pairs at 3.37 Å and in all at 4.24 Å. The moments within atomic spheres, whose radii are about 0.4 of each atom's shortest bond and so grow with it, are Mn1 3.58, Mn2 −3.63, O2 0.05 μB.", "This is the lowest state found from ten collinear starts. On the structure relaxed from parallel spins, rougher runs with fewer k-points give the states these energies in meV per Mn, by the share of Mn1–Mn2 pairs that are opposed: this order (all at 3.38 Å and all at 4.25 Å), −62; all at 3.38 Å and none at 4.25 Å, −58; 2/3 at 3.38 Å and none at 4.25 Å, −56; 2/3 at 3.38 Å and all at 4.25 Å, −53; parallel, 0. With each relaxed and with the full k-points, this state lies 67 meV per Mn below parallel spins. The list leaves out further states, from −44 up.", "Band gap (LDA): 0.16 eV, from the top of the valence bands at M in the spin of the negative moments to the bottom of the conduction bands at M in the other. The least direct gap within one spin is 0.44 eV, at M."]}, "run_times": {"this_calculation": ["LDA single point (26 atoms, 48 k-points, spin-polarised): 34 s on 4 vCPUs (AMD EPYC).", "LDA relaxation, 12 runs (spin-polarised): from 12 s (26 atoms, 75 k-points, 6 steps) to 97 s (52 atoms, 72 k-points, 7 steps) on 16 vCPUs, summing to 9.2 min.", "LDA single point, 25 runs (26 atoms, spin-polarised): from 14 s (75 k-points, light settings) to 66 s (192 k-points) on 4 vCPUs (AMD EPYC), summing to 11 min.", "LDA single point, 13 runs (spin-polarised): from 15 s (26 atoms, 196 k-points) to 71 s (52 atoms, 250 k-points) on 16 vCPUs, summing to 8.1 min.", "LDA single point with band energies, 2 runs (26 atoms, 196 k-points, spin-polarised): 14 s (bands at 5 k-points) and 27 s (bands at 65 k-points) on 16 vCPUs (AMD EPYC).", "Together these used 5.6 vCPU-hours."]}}